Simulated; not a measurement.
{"formula": "Zr5Ru4Pd", "space_group": "P4/mmm", "property": "plasma frequency and Fermi velocity", "method": {"name": "r²SCAN", "program": "The DFT code and BoltzTraP2 26.3.1", "known_error": "In our tests on 28 metals, its plasma frequencies missed the measured ones by 13% in the median and were mostly too high, most of all in the magnets Fe and FeSn, at 1.7 and 2.6 times the measured."}, "notes": ["BoltzTraP2 interpolated the bands from 768 irreducible k-points. The sums over the Fermi surface are at 300 K, without spin–orbit coupling. The plasma frequency is Drude's, unscreened. All electrons are taken to have one mean free path λ, which isn't calculated. Correlations that make electrons heavier are left out."], "structure": {"cell": {"a": 3.233, "c": 16.84}, "sites": [["Zr", "1a", 0, 0, 0], ["Zr", "2g", 0, 0, 0.1955], ["Zr", "2g", 0, 0, 0.392], ["Ru", "2h", 0.5, 0.5, 0.0976], ["Ru", "2h", 0.5, 0.5, 0.2937], ["Pd", "1d", 0.5, 0.5, 0.5]], "relaxed_in": "r²SCAN", "starting_structure": "a calculated one from the Alexandria database"}, "values": {"plasma_frequency_eV": 4.11, "rms_fermi_velocity_1e5_m_per_s": 4.6, "resistivity_times_mean_free_path_1e-16_ohm_m2": 14.7, "lowest_plasma_frequency_eV": 3.96, "highest_plasma_frequency_eV": 4.18, "resistivity_times_mean_free_path_along_best_axis_1e-16_ohm_m2": 14.5, "resistivity_times_mean_free_path_along_worst_axis_1e-16_ohm_m2": 15.3}, "ground_state": {"method": "r²SCAN", "program": "dft", "energy_above_hull_meV_per_atom": 30, "magnetic_order": "none"}, "notes_on_the_results": {"notes": ["The plasma frequency is 4.18 eV in the ab plane and 3.96 along c, with a root mean square of 4.11. On their own k-mesh, these sums have 0.54 states per eV and atom at the Fermi level.", "The resistivity times λ is 14.5 × 10⁻¹⁶ Ω m² in the ab plane and 15.3 along c, with a harmonic mean of 14.7."]}, "run_times": {"this_property": ["r²SCAN single point with band energies (10 atoms, 288 k-points, bands at 56 k-points): 22 s on 4 vCPUs (Intel Xeon).", "r²SCAN single point with band energies, 6 runs (10 atoms, 288 k-points): from 9 s (bands at 128 k-points) to 24 s (bands at 320 k-points) on 16 vCPUs (AMD EPYC), summing to 1.8 min.", "BoltzTraP2, band interpolation and Boltzmann transport, 4 runs (10 atoms, 9 bands): from 4 s (128 irreducible k-points) to 9 s (768 irreducible k-points) on 4 vCPUs (AMD EPYC), summing to 22 s.", "Together these used 32 vCPU-minutes."]}}